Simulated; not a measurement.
{"formula": "PbNpO2(TeO3)2", "space_group": "C2/m", "property": "effective masses", "method": {"name": "r²SCAN+rVV10 without spin–orbit coupling or phonons, as the bare bands' conductivity masses, averaged over each edge's carriers at 300 K", "program": "The DFT code and BoltzTraP2 26.3.1"}, "notes": ["The layers lie in the bc plane.", "A carrier's mass is the harmonic mean over directions.", "The distance to the next band is the least at one k-point, among the states within 0.1 eV of the edge.", "The moments are held in their order, which a real crystal may have lost at 300 K. Another order, even of nearly the same energy, can halve or double a heavy mass.", "Values are capped at 50 mₑ. A heavier mass is only rough, and the interpolation's noise can make it far too light.", "In reality an actinide's 5f bands are much changed by spin–orbit coupling and by correlation, which are left out, so the figures for any edge that is made of them are only a rough guide.", "The remaining notes are on the crystal's structure and ground state.", "A partly filled 5f shell has several states in r²SCAN, and a calculation can end in one that is up to 0.1 eV per atom above the lowest, with another gap and another ranking of the magnetic orders.", "The ground state's moments on neptunium are the spins alone, without the orbital moments that spin–orbit coupling brings. The real moments on neptunium, and their order, may be quite different, or they may vanish.", "r²SCAN puts the filled 5f levels of neptunium too high and the empty ones too low, so the real gap may be much wider than r²SCAN's, as it was by 1.5 to 2 eV in our tests of three dioxides.", "With spin–orbit coupling a gap in r²SCAN+rVV10 is usually too narrow, so it needn't be nearer the real one than the gap without.", "r²SCAN+rVV10 can choose the wrong magnetic order, or give one to a crystal that really has none."], "caution": "Some of these results are doubtful; see the notes after them.", "values": {"electron_mass_mₑ": 4.2, "electron_masses_by_direction_mₑ": {"along b": 1.5, "at 4° from c": 37, "at 4° from the normal to the bc plane": "over 50"}, "electron_mass_within_layers_mₑ": 2.8, "electron_density_of_states_mass_mₑ": 6.3, "effective_density_of_conduction_states_at_300_K_per_cm3": 4e+20, "distance_to_the_next_conduction_band_of_its_spin_eV": 0.08, "hole_mass_mₑ": "over 50", "hole_masses_by_direction_mₑ": {"along b": "over 50", "at 5° from c": "over 50", "at 5° from the normal to the bc plane": "over 50"}, "hole_mass_within_layers_mₑ": "over 50", "hole_density_of_states_mass_mₑ": 29, "effective_density_of_valence_states_at_300_K_per_cm3": 4e+21, "distance_to_the_next_valence_band_of_its_spin_eV": 0.28}, "structure": {"cell": {"a": 13.11, "b": 5.739, "c": 5.438, "beta": 111.16}, "sites": [["Pb", "2a", 0, 0, 0], ["Np", "2d", 0, 0.5, 0.5], ["Te", "4i", 0.2138, 0, 0.7217], ["O", "4i", 0.1814, 0, 0.3628], ["O", "4i", 0.4322, 0, 0.7341], ["O", "8j", 0.1122, 0.2291, 0.7487]], "relaxed_in": "r²SCAN+rVV10", "starting_structure": "a calculated one from the Alexandria database"}, "ground_state": {"method": "r²SCAN+rVV10", "program": "dft", "energy_above_hull_meV_per_atom": 39, "magnetic_order": "antiferromagnetic", "kind_of_order_is_decided_in_this_method": false}, "notes_on_the_results": {"notes": ["Electrons: 1.46 mₑ along b, 37.3 at 4° from c and 230 at 4° from the normal to the bc plane, with a harmonic mean of 4.18. Within the layers the mass runs from 1.46 mₑ along b to 37.4 along c, with a harmonic mean of 2.80. Their density-of-states mass, with all bands and valleys, is 6.32 mₑ. At the edge's own wavevector, the next band of its spin lies 0.15 eV higher. Among the states within 0.1 eV of the edge, that vertical distance falls to about 0.08 eV.", "Holes: 990 mₑ along b, 1100 at 5° from c and 1400 at 5° from the normal to the bc plane, with a harmonic mean of 1100. Within the layers the mass runs from 990 mₑ along b to 1100 along c, with a harmonic mean of 1000. Their density-of-states mass, with all bands and valleys, is 29.4 mₑ. At the edge's own wavevector, the next band of its spin lies 0.59 eV lower. Among the states within 0.1 eV of the edge, that vertical distance falls to about 0.28 eV.", "The gap of these bands, 1.56 eV, is well under HSE06's, 3.02, so their edges may be other states than the real ones, or have other shapes.", "The magnetic cell is twice as large as the crystal's primitive cell. That folds the bands, so the next band can be the same one, brought from another wavevector.", "The remaining notes are on the crystal's structure and ground state.", "The magnetic order is undecided, since the lowest states are too close to rank with confidence."], "on_the_method": {"known_error": "We have no test on magnets or on bands as narrow as its electrons' and holes', whose masses depend strongly on the functional, and whose real carriers often hop as small polarons."}}, "run_times": {"this_property": ["r²SCAN+rVV10 single point with band energies, 5 runs (24 atoms, 120 k-points, spin-polarised): from 95 s (bands at 46 k-points) to 4.3 min (bands at 263 k-points) on 16 vCPUs (Intel Xeon), summing to 17 min.", "BoltzTraP2, band interpolation and Boltzmann transport (24 atoms, 16 bands, 520 irreducible k-points): 7 s on 4 vCPUs (AMD EPYC).", "Together these used 4.5 vCPU-hours."]}}